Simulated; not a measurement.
{"formula": "V2CrNiIr2Al2", "space_group": "P-4m2", "property": "plasma frequency and Fermi velocity", "method": {"name": "r²SCAN", "program": "The DFT code and BoltzTraP2 26.3.1", "known_error": "In our tests on 28 metals, its plasma frequencies missed the measured ones by 13% in the median and were mostly too high, most of all in the magnets Fe and FeSn, at 1.7 and 2.6 times the measured."}, "notes": ["BoltzTraP2 interpolated the bands from 189 irreducible k-points. The sums over the Fermi surface are at 300 K, without spin–orbit coupling. The plasma frequency is Drude's, unscreened. All electrons are taken to have one mean free path λ, which isn't calculated. Correlations that make electrons heavier are left out.", "These are the figures of the magnetic order that is given, and can change much with that order.", "The remaining notes are on the crystal's structure and ground state.", "r²SCAN puts the magnetic metals Cr, Fe and Co too low in energy beside many of their compounds, so one that has been made can seem unstable, most of all where that element is among its competing phases.", "r²SCAN can give a metal moments that are too large, or that the real one lacks, and can choose the wrong order."], "structure": {"cell": {"a": 4.167, "c": 6.041}, "sites": [["V", "2g", 0, 0.5, 0.2381], ["Cr", "1a", 0, 0, 0], ["Ni", "1c", 0.5, 0.5, 0.5], ["Ir", "1b", 0.5, 0.5, 0], ["Ir", "1d", 0, 0, 0.5], ["Al", "2g", 0, 0.5, 0.7391]], "relaxed_in": "r²SCAN", "starting_structure": "a calculated one from the Open Quantum Materials Database"}, "values": {"plasma_frequency_eV": 3.11, "rms_fermi_velocity_1e5_m_per_s": 3.1, "resistivity_times_mean_free_path_1e-16_ohm_m2": 16.8, "lowest_plasma_frequency_eV": 2.89, "highest_plasma_frequency_eV": 3.51, "resistivity_times_mean_free_path_along_best_axis_1e-16_ohm_m2": 14.1, "resistivity_times_mean_free_path_along_worst_axis_1e-16_ohm_m2": 18.6, "spin_polarisation_of_current_percent": 35}, "ground_state": {"method": "r²SCAN", "program": "dft", "energy_above_hull_meV_per_atom": 54, "magnetic_order": "ferrimagnetic"}, "notes_on_the_results": {"notes": ["The plasma frequency is 2.89 eV in the ab plane and 3.51 along c, with a root mean square of 3.11.", "The resistivity times λ is 18.6 × 10⁻¹⁶ Ω m² in the ab plane and 14.1 along c, with a harmonic mean of 16.8.", "The mean plasma frequency is 2.55 eV for the majority spin and 1.78 eV for the minority spin, which add in squares. In these sums the two spins have 0.31 and 0.20 states per eV and atom, with root-mean-square velocities of 3.26 and 2.82 × 10⁵ m/s. With one relaxation time, the current's spin polarisation is 35%, in favour of the majority spin."]}, "run_times": {"this_property": ["r²SCAN single point with band energies, 3 runs (8 atoms, 810 k-points, spin-polarised): from 15 s (bands at 84 k-points) to 30 s (bands at 320 k-points) on 16 vCPUs (AMD EPYC), summing to 60 s.", "BoltzTraP2, band interpolation and Boltzmann transport, 2 runs (8 atoms): 5 s (14 bands, 84 irreducible k-points) and 5 s (15 bands, 189 irreducible k-points) on 4 vCPUs (Intel Xeon).", "Together these used 17 vCPU-minutes."]}}